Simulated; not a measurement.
{"formula": "Au2(SeO3)2(SeO4)", "space_group": "Cmc2_1", "property": "point defect", "of": {"defect": "interstitial H"}, "method": {"name": "HSE06 supercell at one k-point, with the atoms held where r²SCAN+rVV10 left them after a search in PBEsol, and corrected for its size", "program": "VASP 6.6.1, with our DFT code for the band gap and the permittivities, and pydefect 0.10.1 for the correction", "known_error": "This sort of defect wasn't checked systematically, but donors' levels deeper than 0.1 eV were 0.3 eV from measured ones on average, and anion vacancies' 0.5 eV."}, "notes": ["Charges from +1 to −1 were calculated, in a supercell of 90 atoms whose images lie 10.4 Å apart. There, at one mean-value k-point, away from Γ, VASP relaxed 13 defect structures with PBEsol, and then, with r²SCAN+rVV10, the best at each charge that the defect held. A relaxation stops, often at its first step in the second functional, once it is predicted to gain under 4 meV more in the first or 8 meV in the second, and that gain is counted. One that runs out of steps may have up to 50 meV left. The size correction (after Kumagai and Oba) uses a static permittivity of 4.3 to 8.4 by axis.", "Only its likeliest places were calculated, so a lower one may have been missed. Only the nearest neighbours are listed, so longer bonds may be left out.", "The remaining notes are on the crystal's structure and ground state.", "In our tests on compounds of Rh, Ir, Pd, Pt or Au with oxygen or a halogen, the gap in r²SCAN+rVV10 was typically 30 to 50% narrower than HSE06's, which may itself be too wide."], "caution": "Some of these results are doubtful; see the notes after them.", "values": {"host_band_gap_eV": 2.67, "stable_charges": [1, 0], "further_charges_may_be_stable": true, "transition_levels": [{"charges": "+1/0", "above_valence_band_eV": 2.23, "below_conduction_band_eV": 0.44}]}, "structure": {"cell": {"a": 16.738, "b": 6.293, "c": 8.269}, "sites": [["Au", "8b", 0.1597, 0.0324, 0], ["Se", "4a", 0, 0.1351, 0.6558], ["Se", "8b", 0.1605, 0.4587, 0.3785], ["O", "4a", 0, 0.2349, 0.476], ["O", "4a", 0, 0.2897, 0.8111], ["O", "8b", 0.0793, 0.0362, 0.1783], ["O", "8b", 0.1533, 0.3461, 0.0219], ["O", "8b", 0.1698, 0.2776, 0.535], ["O", "8b", 0.2402, 0.0287, 0.8212]], "relaxed_in": "r²SCAN+rVV10", "starting_structure": "a measured one from the Crystallography Open Database"}, "ground_state": {"method": "r²SCAN+rVV10", "program": "our DFT code", "energy_above_hull_meV_per_atom": 8, "magnetic_order": "none"}, "notes_on_the_results": {"notes": ["VASP then ran HSE06 on three of the defect's structures and on the perfect cell, with the atoms held. Those are the states that were stable in r²SCAN or might become so, and the hybrid hasn't tested any other charge. The valence-band top is the perfect cell's highest level, moved by r²SCAN's step from its k-point to the true top, and the gap of 2.7 eV is HSE06's by our DFT code. These values leave out spin–orbit coupling, which widens the ground state's gap by 0.08 eV.", "As the Fermi level rises through the gap, the defect's charge goes from +1 to 0. (+1/0) lies 2.23 eV above the valence-band top and 0.44 eV below the conduction-band bottom. No negative state was found to be stable in the gap (but no starting structure put a second electron into the first one's distortion).", "Counting from the valence-band top, the study from r²SCAN+rVV10's energies, in the same gap, has (+1/0) at 2.08 eV. That study's energy at a charge of 0 isn't plain r²SCAN's, whose self-interaction tends to spread a carrier. The trapped electron's energy is taken from its orbital, as calculated in the same structure without that carrier. Not all of that study's levels are settled.", "At a charge of +1, it has 1 O at 1.09 Å, and one O atom has moved 0.9 Å towards it. At a charge of 0, with one unpaired electron and 57% of the atoms' spin on one Au, it has 2 O at 1.14 to 1.28 Å, and one O atom has moved 1.2 Å towards it.", "At a charge of 0, HSE06 leaves a force of 0.8 eV/Å, net of any in the perfect cell, on an atom, so that state might gain up to some tenths of an eV by relaxing. With self-interaction taken out, the study in r²SCAN traps an electron 0.59 eV from the conduction-band bottom, at a charge of 0. Methods can differ by half an eV or more on such a carrier, even on one structure.", "HSE06 often makes so wide a gap too narrow, by a few tenths of an eV or, in the widest, by over 2 eV, so levels may lie further from one edge or both than is given, and one just inside the true gap may be missed."]}, "run_times": {"this_property": ["Our DFT code, r²SCAN single point (30 atoms, 24 k-points): 29 s on 4 vCPUs (AMD EPYC).", "Our DFT code, r²SCAN single point (30 atoms, 96 k-points): 18 s on 16 vCPUs (AMD EPYC).", "Our DFT code, r²SCAN single point with band energies (30 atoms, 24 k-points, bands at 49 k-points): 26 s on 16 vCPUs (AMD EPYC).", "Our DFT code, r²SCAN single point with band energies, 2 runs (30 atoms): 30 s (24 k-points, bands at 8 k-points) and 31 s (48 k-points, bands at 4 k-points) on 4 vCPUs.", "Our DFT code, HSE06 single point (30 atoms, 48 k-points): 2.3 min on 32 vCPUs (AMD EPYC).", "Our DFT code, r²SCAN DFPT Γ-point phonons, permittivity and Born charges with their ground state (30 atoms, 48 k-points, further k-points of its own for the field's response): 12 s on one H100 GPU.", "pydefect, finite-size charge corrections, 19 runs: 2 to 4 s each on 4 vCPUs, summing to 44 s.", "Its runs, timed or not, include those on the perfect crystal, and the semilocal search for the defect's structures."]}}